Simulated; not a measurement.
{"formula": "LaPa3N6", "space_group": "P2_1/m", "property": "refractive index and optical absorption", "method": {"name": "r²SCAN by independent particles, moved to HSE06's gap, without excitons, local fields, phonons or spin–orbit coupling", "program": "dft", "known_error": "In our tests on 54 crystals with direct gaps over 1.2 eV, it missed the refractive index measured below the gap by 3% on average, while Abbe numbers were about a quarter too high, and absorption near the edge was often only half the measured."}, "notes": ["The onsets share the error of HSE06's gap. In our three tests on gaps that end in an empty f level, HSE06 without spin–orbit coupling lay 0 to 1.1 eV above the measured optical gap.", "The remaining notes are on the crystal's structure and ground state.", "Few compounds of Pa have been made, so a missing competing phase is likelier than usual.", "The gap in r²SCAN is typically 20 to 30% too narrow, by our tests."], "caution": "Some of these results are doubtful; see the notes after them.", "values": {"refractive_index_at_long_wavelengths": 2.94, "electronic_permittivity": 8.65, "refractive_index_at_589_nm": 3.29, "refractive_index_at_589_nm_by_polarisation": {"at 9° from c": 3.21, "along b": 3.3, "nearly perpendicular to the bc plane": 3.36}, "birefringence_at_long_wavelengths": 0.096, "birefringence_at_589_nm": 0.152, "abbe_number": null, "onset_of_direct_absorption_at_1_per_μm_eV": 2.15, "onset_above_band_gap_eV": 0.4, "onset_of_direct_absorption_at_10_per_μm_eV": 2.97, "direct_absorption_at_589_nm_per_μm": 0.3, "efficiency_of_an_ideal_solar_cell_0.5_μm_thick_by_direct_absorption_percent": 13.6}, "structure": {"cell": {"a": 9.325, "b": 3.596, "c": 9.418, "beta": 105.4}, "sites": [["La", "2e", 0.0723, 0.25, 0.1861], ["Pa", "2e", 0.17, 0.25, 0.5842], ["Pa", "2e", 0.4719, 0.25, 0.3227], ["Pa", "2e", 0.6819, 0.25, 0.0213], ["N", "2e", 0.1277, 0.25, 0.9385], ["N", "2e", 0.4024, 0.25, 0.5468], ["N", "2e", 0.4509, 0.25, 0.0807], ["N", "2e", 0.6919, 0.25, 0.7792], ["N", "2e", 0.7313, 0.25, 0.2812], ["N", "2e", 0.9283, 0.25, 0.5804]], "relaxed_in": "r²SCAN", "starting_structure": "a calculated one from the Alexandria database"}, "ground_state": {"method": "r²SCAN", "program": "dft", "energy_above_hull_meV_per_atom": 0, "magnetic_order": "none"}, "notes_on_the_results": {"notes": ["Every transition is moved up by 0.55 eV, which makes the least direct gap 2.00 eV, as in HSE06. The band gap in HSE06 is 1.74 eV, and without phonons nothing is absorbed between the two.", "The transition across r²SCAN's least direct gap, at Γ, is forbidden or nearly so: its Kane energy 2|p|²/m is under 0.01 eV. The first transition at that point whose mean Kane energy is 1 eV or more lies 1.91 eV higher.", "Some polarisation reaches 1 per μm at 2.12 eV, and at 2.68 eV all of them do, a spread of 0.56 eV. The first polarisation lies at 3° from a and the last at 19° from c, 58° apart.", "Up to 9 eV, the mean ε₂, smoothed by 0.1 eV, has a peak of 11 at 3.9 eV.", "Light of 589 nm lies above the direct gap, so the index there is the real part of a complex one, which we haven't tested and which can change fast with the wavelength. The mean index rises by 0.3123 from 656 to 486 nm, for an Abbe number of 7.3, which doesn't count, since the crystal absorbs at or near those wavelengths.", "Sunlight (AM1.5G) offers 21.3 mA/cm² above the band gap of 1.74 eV, of which a film 500 nm thick on a mirror, with no reflection at its front, absorbs 10.4 by direct transitions. With only the radiative loss of a perfect absorber with that gap, a film's efficiency would be 13.6%.", "If p, d or f levels of Pa form a band edge, spin–orbit coupling mixes them, which can brighten a weak or forbidden transition, though not one that parity forbids, and can shrink the spread between polarisations. r²SCAN misplaces the f levels of La and Pa, so the transitions from or to them are unreliable.", "Spin–orbit coupling, which is left out, narrows the band gap by 0.10 eV, but hardly changes the least direct one."]}, "run_times": {"this_property": ["HSE06 single point with band energies (20 atoms, 48 k-points, bands at 7 k-points): 6.1 min on 16 vCPUs (AMD EPYC).", "r²SCAN single point with independent-particle optics (20 atoms, 56 k-points, 28-point k-mesh for the optics, 240 bands, k·p interpolation between the k-points): 1.7 min on 4 vCPUs (AMD EPYC).", "r²SCAN single point with independent-particle optics (20 atoms, 56 k-points, 1 k-point for the optics, 123 empty bands): 37 s on 4 vCPUs (AMD EPYC).", "Together these used 1.8 vCPU-hours."]}}